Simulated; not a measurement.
{"formula": "Mg3Ni4Ge4", "space_group": "Immm", "property": "Bader charges", "method": {"name": "r²SCAN, with Bader's analysis of the density", "program": "our DFT code", "known_error": "In our tests on over 100 crystals, our DFT code's and VASP's mean charges of an element differed by 0.01 e in the median, and by about 0.3 e at most, in perchlorates, where our DFT code's match a calculation with all the electrons."}, "notes": ["Sites are numbered by element in the order of the structure's list, and are given only where an element's atoms differ by 0.05 e or more.", "A Bader charge is not an oxidation state: in a salt it's usually smaller, and in an alloy it also counts how the atoms share the space.", "Our own script averages the atoms' charges, and gives any maximum of the density on a bond between two like atoms of a non-metal or metalloid to those atoms.", "Electrons between the atoms, as in an electride, count as an atom's unless the density has a maximum there."], "structure": {"cell": {"a": 3.865, "b": 6.706, "c": 12.531}, "sites": [["Mg", "2a", 0, 0, 0], ["Mg", "4j", 0.5, 0, 0.3734], ["Ni", "8l", 0, 0.307, 0.3232], ["Ge", "4h", 0, 0.1887, 0.5], ["Ge", "4i", 0, 0, 0.2227]], "relaxed_in": "r²SCAN", "starting_structure": "a calculated one from the Alexandria database"}, "values": {"mean_charges_e": {"Mg": 1.63, "Ni": -0.41, "Ge": -0.81}, "charges_of_unlike_sites_e": {"Ge1": -1.12, "Ge2": -0.5}, "mean_basin_volumes_Å3": {"Mg": 5.8, "Ni": 14.8, "Ge": 21.5}}, "ground_state": {"method": "r²SCAN", "program": "our DFT code", "energy_above_hull_meV_per_atom": 59, "magnetic_order": "none"}, "run_times": {"this_property": ["Our DFT code, r²SCAN single point with Bader charges (11 atoms, 540 k-points): 87 s on 4 vCPUs (Intel Xeon)."]}}